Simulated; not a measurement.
{"formula": "La2MnRh3Ge4", "space_group": "P-4m2", "property": "vacancy", "of": {"defect": "La vacancy", "charge": 0}, "method": {"name": "r²SCAN supercell, relaxed in a fixed cell", "program": "dft", "known_error": "In 25 pure metals the vacancy's energy was 0.3 eV from the measured one on average and up to 1.1 eV off; no alloy or metallic compound was checked, and of magnetic compounds only two oxides, whose O vacancies were 0.3 and 0.9 eV too high."}, "notes": ["It is in an antiferromagnetic supercell of 60 atoms that repeats every 9.3 Å.", "In the compound the chemical potential of La is at most its element's, and wherever it is lower, the vacancy costs less by as much.", "The remaining notes are on the crystal's structure and ground state.", "r²SCAN can give a metal moments that are too large, or that the real one lacks, and can choose the wrong order."], "caution": "The crystal's structure or ground state is in some doubt; see the notes after the results.", "structure": {"cell": {"a": 4.182, "c": 10.756}, "sites": [["La", "2g", 0, 0.5, 0.252], ["Mn", "1a", 0, 0, 0], ["Rh", "1b", 0.5, 0.5, 0], ["Rh", "1c", 0.5, 0.5, 0.5], ["Rh", "1d", 0, 0, 0.5], ["Ge", "2g", 0, 0.5, 0.621], ["Ge", "2g", 0, 0.5, 0.87]], "relaxed_in": "r²SCAN", "starting_structure": "a guess, made by putting other elements into another crystal's structure, and relaxing or resizing it with learned potentials"}, "values": {"formation_energy_with_its_atom_put_in_its_element_eV": 4.05, "the_same_with_no_atom_moved_eV": 4.14, "element_as": "double hcp La (space group P6_3/mmc)", "change_of_net_moment_muB": 0.0}, "ground_state": {"method": "r²SCAN", "program": "dft", "energy_above_hull_meV_per_atom": 4, "magnetic_order": "antiferromagnetic"}, "notes_on_the_results": {"notes": ["A magnetic order or a slight distortion makes its La atoms unlike, and this is the cheapest that was calculated.", "Relaxing moves the nearest atoms: 8 Ge by 0.03 Å inwards on average; 6 Rh by 0.02 Å outwards on average; 2 Mn by 0.05 Å inwards.", "A learned potential (PET-OMat) gave DFT its first guesses, and found no other low minimum by pushing the atoms around this vacancy. Also relaxed: another La, 0.18 eV higher (its largest move is Ge's 0.05 Å). That comparison is only on the relaxation's coarser k-points.", "The remaining notes are on the crystal's structure and ground state.", "In its magnetic order, a distortion shifts atoms by up to 0.01 Å, which is averaged out in the structure that is given."]}, "run_times": {"this_property": ["The learned potential PET-OMat, relaxations of a supercell with a vacancy (59 atoms, 2 defect positions): 44 s on 16 vCPUs (AMD EPYC).", "r²SCAN relaxation in a fixed cell, 3 runs (18 k-points, spin-polarised, 4 steps): from 4.5 min (60 atoms) to 7.6 min (59 atoms) on 16 vCPUs (Intel Xeon), summing to 17 min.", "r²SCAN single point, 3 runs (spin-polarised): from 3.1 min (59 atoms, 18 k-points) to 11 min (20 atoms, 432 k-points) on 16 vCPUs (Intel Xeon), summing to 17 min.", "r²SCAN single point (20 atoms, 54 k-points, spin-polarised): 3.5 min on 4 vCPUs (Intel Xeon).", "r²SCAN single point (59 atoms, 144 k-points, spin-polarised): 6.5 min on 32 vCPUs (AMD EPYC).", "Together these used 13 vCPU-hours.", "Its runs, timed or not, include those on the perfect crystal, but not any shared ones behind its element's energy."]}}